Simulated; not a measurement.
{"formula": "GdCu2In", "space_group": "Fm-3m", "property": "optical response and colour of a metal", "method": {"name": "r²SCAN", "program": "dft", "known_error": "In our tests on 21 metals, its reflectance near 633 nm missed the measured one by 4 percentage points in the median, but by 19 to 28 in copper, TiN and AuAl₂, and in an earlier test by 38 in VN."}, "notes": ["The spectrum is that of independent particles, without local fields or spin–orbit coupling. The free electrons' damping isn't calculated, but taken as 0.1 eV. The transitions between bands are smeared by 0.1 eV, and their lifetimes, which would smooth peaks and dips, are left out.", "A reflectance is a flat surface's at normal incidence, and the colour is that of its mirror reflection in daylight. They and ε are means over polarisations. The film is free-standing and has that mean ε, and the sunlight is AM1.5G. The sphere is far smaller than the wavelength, and a value for a range is a mean over photon energy. The dip is the lowest clear local minimum from 390 to 750 nm, and its place is only rough.", "The lowest plasmon is taken as the first energy at which ε₁ rises through zero with an ε₂ under 2, or under 5 if that zero is sharp. The strongest peak of energy loss can lie far higher. Over 8 eV ε₁ often grazes zero, so the plasmon can be many eV wide, and another zero could have counted. Its energy hasn't been tested against measurement.", "The remaining notes are on the crystal's structure and ground state.", "r²SCAN can choose the wrong magnetic order in a metal."], "structure": {"cell": {"a": 6.635}, "sites": [["Gd", "4a", 0, 0, 0], ["Cu", "8c", 0.25, 0.25, 0.25], ["In", "4b", 0.5, 0.5, 0.5]], "relaxed_in": "r²SCAN", "starting_structure": "a measured one from the Crystallography Open Database"}, "values": {"unscreened_plasma_energy_of_free_electrons_eV": 4.18, "least_unscreened_plasma_energy_over_polarisations_eV": 4.13, "lowest_plasmon_eV": 12.7, "interband_onset_eV": null, "reflectance_percent": {"450 nm": 35, "550 nm": 60, "633 nm": 63, "650 nm": 62}, "permittivity_at_633_nm": {"ε1": -7.8, "ε2": 23}, "dip_in_reflectance": {"wavelength_nm": 460, "reflectance_percent": 34}, "interband_ε2": {"0.5 eV": 28, "0.75 eV": 31, "1 eV": 28, "1.25 eV": 22, "1.5 eV": 22, "2 eV": 21, "3 eV": 9.7, "5 eV": 11}, "plasmonic_quality_−ε1/ε2_at_633_nm": 0.34, "colour_CIELAB": {"L*": 81, "a*": 0, "b*": 24, "C*": 24}, "sunlight_absorbed_by_an_opaque_piece_percent": 44, "daylight_through_a_10_nm_film_percent": 34, "absorption_of_a_small_sphere_in_water_um2_per_um3": {"400 to 700 nm": 20, "700 to 1350 nm": 5.7}, "mean_interband_ε2_from_800_to_2500_nm": 26}, "ground_state": {"method": "r²SCAN", "program": "dft", "energy_above_hull_meV_per_atom": 41, "magnetic_order": "antiferromagnetic"}, "notes_on_the_results": {"notes": ["The free electrons' plasma energy is 4.18 eV (4.3 along c, 4.1 along b and 4.1 along a). The mean ε₁ first rises through zero at 1.38 eV, but with an ε₂ of 21 that is too damped to count as a plasmon. The lowest zero that is sharp, or has little loss, is the plasmon at 12.70 eV.", "Up to 8 eV, the mean ε₂ of the transitions between bands has a local peak of 13 at 3.8 eV. It is already over 1 at 0.3 eV, the lowest energy that is looked at, so no onset is given. A clear window, in which it stays under 1 just above the plasmon, is looked for only where the plasmon lies under 5 eV.", "Between 0.5 and 5 eV, a small sphere of it in water absorbs with its most prominent peak at 2.44 eV, where its cross-section for each volume is 33 μm² per μm³ and ε is −2.4 + 7.7i for the polarisation that absorbs most. By 5 eV that cross-section has risen further, to 48. The sphere's plasmon needs ε₁ near −3.5 and a small ε₂.", "From 4.75 eV to 4.86 eV, ε₁ is negative for one polarisation and positive for another, and that is the widest of several such stretches. But to count as hyperbolic it has to be larger in size than ε₂ in both, and no such range is 0.05 eV wide. Within that stretch it comes nearest at 4.80 eV, where ε is −0.36 + 9.4i along a and 0.17 + 9.7i along c.", "r²SCAN puts the filled d bands of Cu too high, so any transitions from them begin too low, in a true metal by some tenths of an eV. These are the figures of the magnetic order that is given, and can change much with that order. The plasma energy and colour can be far off if the moments are false. Its magnetic order, with its orbitals, has less symmetry than the structure, and so adds to any difference between polarisations. Domains, or warmth, would average that part out. r²SCAN misplaces the f levels of Gd, so the transitions from or to them are unreliable."]}, "run_times": {"this_property": ["r²SCAN single point with independent-particle optics (16 atoms, 864 k-points, 134 empty bands, spin-polarised): 66 min on 16 vCPUs (AMD EPYC)."]}}